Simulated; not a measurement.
{"material": "amorphous Al₇₃Si₂₂Ba₅ oxide", "family": "silicate glasses and oxynitrides", "design": {"base": "Al", "second": "Si", "second_percent": 22, "third": "Ba", "third_percent": 5, "fourth": null, "fourth_percent": 0, "nitrogen": 0}, "nominal_atomic_percent": {"Al": 28.24, "Ba": 1.93, "O": 61.32, "Si": 8.51}, "method": "One cell of this glass, which learned potentials quenched from the melt and DFT then relaxed. One cell's values scatter about the glass's. Springs kept the hot anions from pairing. So fast a quench leaves more disorder than a real glass has, and the composition may really crystallise or unmix. VASP then calculated the cells in r²SCAN+rVV10 at one k-point, without spin. A learned potential proposes how the ions follow a strain or a field, and directions in which it slides are pinned. That can leave one cell's modulus a fifth too high. The moduli are Voigt's averages, an upper bound. Neighbours are counted within 1.32 times the cation's usual distance to its three nearest anions, and their means are over the cations. The mean bond length averages each kind of bond's median. The formation energy is from the elements' crystals and molecules, with no correction. The electrons' responses are plain r²SCAN's. The spectrum is of independent electrons on a finer mesh, with the empty bands raised by HSE06's shift. Tauc's line is fitted where α is 30,000 to 200,000 per cm, and no gap is given where it ends well below the cells' lowest transitions. The index is at 633 nm, from ε∞ in a finite field, with that spectrum's dispersion.", "check_against_measurements": {"summary": "Against measurements on dense films and bulk glasses of oxides and oxynitrides, this method's mean error, and its root-mean-square error in a change, were: density 1% low and 5% (45 cases); Young's modulus 18% low and 21% (29 cases); index 1% high and 3% (34 cases); dielectric constant κ 3% low and 37% (76 cases); Tauc gap 13% low and 23% (31 cases, and 1 with no value). Over amorphous materials of all sorts, they were 1% high and 2% for 50 bond lengths, and 1% high and 13% for 53 coordination numbers. No formation energy or thermal conductivity was compared.", "properties": {"density": {"bar": "met", "least_change_taken_as_resolved": "12%"}, "Young's modulus": {"bar": "missed, with an error in a change of 21% (23% among films), against a bar of 11% and 64% for predicting no change", "least_change_taken_as_resolved": "26%"}, "refractive index": {"bar": "missed, with an error in a change of 4.1% among films, against a bar of 3.5% and 19% for predicting no change", "least_change_taken_as_resolved": "7%"}, "dielectric constant κ": {"bar": "missed, with an error in a change of 37% (45% among films), against a bar of 15% and 90% for predicting no change", "least_change_taken_as_resolved": "57%"}, "Tauc gap": {"bar": "missed, with an error in a change of 23%, against a bar of 9% and 39% for predicting no change", "least_change_taken_as_resolved": "26%"}, "mean bond length": {"bar": "missed, with an error in a change of 2.7% among films, against a bar of 2% and 22% for predicting no change", "least_change_taken_as_resolved": "4%"}, "mean coordination number": {"bar": "missed, with an error in a change of 13% (15% among films), against a bar of 10% and 69% for predicting no change", "least_change_taken_as_resolved": "17%"}}}, "atoms_in_the_cell": {"Al": 28, "Ba": 2, "O": 62, "Si": 9}, "density_g_per_cm3": 3.162, "youngs_modulus_gpa": 115.665, "mean_coordination": 4.718, "mean_bond_length_angstrom": 1.87, "formation_energy_ev_per_atom": -3.174, "static_dielectric_constant": 7.469, "refractive_index": 1.639, "tauc_gap_ev": 5.841, "bulk_modulus_gpa": 59.49, "shear_modulus_gpa": 49.179, "electronic_dielectric_constant": 2.65, "hse06_gap_between_levels_at_gamma_ev": 5.611, "failures": [], "structure_from_the_learned_potential": {"cubic_cell_side_angstrom": 10.622, "positions_angstrom": {"Al": [[10.174, 1.707, 2.074], [2.535, 7.055, 1.13], [7.167, 4.89, 8.771], [8.05, 3.21, 0.962], [0.693, 9.273, 5.51], [1.123, 10.249, 0.118], [4.161, 5.558, 8.954], [2.366, 6.569, 6.231], [1.449, 4.068, 1.261], [9.737, 10.393, 7.618], [4.943, 7.6, 10.36], [10.242, 7.01, 4.549], [6.508, 0.949, 1.676], [8.02, 8.944, 5.644], [7.649, 6.11, 0.538], [5.387, 7.676, 6.986], [8.982, 7.754, 9.532], [9.03, 2.877, 9.001], [7.431, 5.84, 5.703], [3.709, 9.636, 6.032], [9.812, 5.569, 7.216], [7.517, 1.205, 7.419], [5.831, 2.49, 9.491], [4.714, 0.002, 8.449], [2.92, 1.943, 6.714], [8.86, 0.138, 0.086], [1.02, 3.706, 7.242], [7.88, 2.45, 4.232]], "Ba": [[3.087, 1.339, 3.277], [5.307, 8.137, 3.287]], "O": [[8.034, 5.259, 7.327], [2.575, 10.614, 1.022], [3.926, 7.735, 5.861], [2.314, 2.871, 8.12], [5.447, 4.342, 9.242], [8.226, 4.421, 10.223], [0.961, 5.308, 6.616], [6.184, 7.062, 0.876], [10.368, 0.198, 1.077], [0.477, 1.357, 3.554], [1.191, 7.492, 5.209], [5.137, 9.401, 7.227], [7.009, 7.595, 6.215], [4.154, 2.949, 5.984], [3.367, 0.392, 7.274], [10.221, 7.028, 8.431], [4.962, 0.069, 1.747], [7.619, 6.674, 9.419], [8.119, 10.067, 6.979], [9.269, 6.026, 5.555], [7.111, 9.783, 4.404], [2.24, 9.981, 5.085], [5.146, 7.015, 8.621], [1.199, 8.764, 9.805], [9.627, 8.645, 4.942], [7.538, 10.355, 1.068], [10.189, 3.949, 8.17], [0.423, 9.197, 7.36], [4.104, 1.638, 9.531], [1.094, 8.097, 1.596], [6.343, 1.489, 3.414], [2.239, 7.364, 7.834], [10.106, 6.404, 2.957], [9.196, 9.551, 9.397], [3.184, 6.479, 2.678], [10.605, 3.241, 1.441], [5.695, 5.337, 6.168], [8.478, 2.196, 2.482], [7.328, 2.987, 8.374], [1.333, 2.439, 5.897], [6.407, 2.39, 0.599], [8.884, 1.938, 10.499], [5.062, 4.653, 3.081], [9.24, 1.401, 8.006], [3.296, 5.211, 4.948], [9.389, 2.569, 5.13], [2.515, 3.927, 2.71], [3.457, 5.161, 7.379], [1.405, 0.975, 9.592], [10.469, 0.283, 5.896], [7.26, 4.041, 4.421], [9.287, 7.103, 0.609], [2.436, 3.316, 0.046], [1.104, 5.78, 0.914], [3.843, 8.358, 1.145], [6.206, 0.911, 8.569], [6.979, 1.503, 5.721], [6.97, 6.397, 3.932], [4.595, 9.542, 9.887], [7.463, 4.788, 1.848], [4.71, 10.62, 4.861], [3.54, 6.344, 10.402]], "Si": [[0.958, 8.057, 8.402], [0.057, 1.653, 5.091], [2.522, 2.131, 9.616], [0.022, 6.895, 1.555], [3.49, 5.06, 3.295], [6.657, 4.981, 3.261], [6.225, 0.464, 4.694], [4.314, 4.558, 6.119], [3.985, 9.925, 0.742]]}}, "structure_relaxed_by_dft": {"cubic_cell_side_angstrom": 10.611, "positions_angstrom": {"Al": [[10.161, 1.699, 2.065], [2.527, 7.06, 1.13], [7.159, 4.877, 8.756], [8.032, 3.202, 0.967], [0.69, 9.267, 5.502], [1.113, 10.235, 0.124], [4.145, 5.542, 8.952], [2.369, 6.56, 6.21], [1.455, 4.073, 1.252], [9.729, 10.383, 7.606], [4.934, 7.59, 10.351], [10.236, 7.006, 4.54], [6.489, 0.947, 1.677], [8.008, 8.935, 5.636], [7.637, 6.098, 0.535], [5.386, 7.668, 6.987], [8.961, 7.742, 9.514], [9.031, 2.882, 9.002], [7.432, 5.824, 5.696], [3.711, 9.623, 6.037], [9.81, 5.562, 7.207], [7.515, 1.215, 7.42], [5.818, 2.485, 9.484], [4.716, 10.607, 8.444], [2.915, 1.919, 6.696], [8.842, 0.134, 0.074], [1.028, 3.703, 7.224], [7.876, 2.458, 4.231]], "Ba": [[3.09, 1.347, 3.268], [5.281, 8.126, 3.3]], "O": [[8.036, 5.239, 7.319], [2.565, 10.611, 1.027], [3.926, 7.724, 5.861], [2.31, 2.85, 8.099], [5.438, 4.326, 9.226], [8.221, 4.411, 10.214], [0.964, 5.303, 6.596], [6.171, 7.042, 0.883], [10.341, 0.188, 1.074], [0.476, 1.344, 3.54], [1.196, 7.493, 5.194], [5.145, 9.391, 7.221], [7.003, 7.583, 6.214], [4.151, 2.932, 5.971], [3.357, 0.376, 7.288], [10.207, 7.019, 8.421], [4.953, 0.065, 1.756], [7.602, 6.656, 9.403], [8.111, 10.061, 6.968], [9.263, 6.027, 5.55], [7.1, 9.78, 4.399], [2.241, 9.987, 5.099], [5.13, 7.0, 8.612], [1.221, 8.759, 9.791], [9.615, 8.639, 4.932], [7.516, 10.348, 1.052], [10.193, 3.945, 8.167], [0.421, 9.183, 7.349], [4.099, 1.628, 9.532], [1.086, 8.107, 1.596], [6.336, 1.498, 3.411], [2.239, 7.346, 7.814], [10.09, 6.394, 2.951], [9.187, 9.535, 9.383], [3.17, 6.484, 2.679], [0.005, 3.222, 1.429], [5.697, 5.32, 6.165], [8.473, 2.204, 2.487], [7.328, 2.978, 8.37], [1.337, 2.432, 5.882], [6.387, 2.39, 0.608], [8.866, 1.934, 10.496], [5.06, 4.659, 3.075], [9.238, 1.399, 8.01], [3.294, 5.205, 4.943], [9.383, 2.574, 5.126], [2.513, 3.928, 2.7], [3.452, 5.146, 7.372], [1.394, 0.979, 9.595], [10.457, 0.284, 5.89], [7.256, 4.052, 4.425], [9.276, 7.094, 0.595], [2.442, 3.337, 0.027], [1.1, 5.783, 0.908], [3.833, 8.351, 1.147], [6.199, 0.911, 8.563], [6.977, 1.514, 5.722], [6.975, 6.407, 3.925], [4.592, 9.528, 9.879], [7.461, 4.779, 1.846], [4.7, 0.012, 4.871], [3.526, 6.34, 10.394]], "Si": [[0.961, 8.043, 8.392], [0.06, 1.653, 5.077], [2.518, 2.132, 9.6], [0.016, 6.896, 1.551], [3.487, 5.062, 3.289], [6.657, 4.989, 3.256], [6.216, 0.476, 4.696], [4.314, 4.543, 6.115], [3.974, 9.917, 0.744]]}}, "run_times": ["melt and quench on the learned potential PET-MAD-S 1.6, 6 runs (98 to 101 atoms): 6,478 to 7,321 s each on 4 vCPUs (AMD EPYC).", "r²SCAN+rVV10 relaxation in VASP, 6 runs (98 to 101 atoms): 189 to 618 s each on 16 vCPUs (AMD EPYC, Intel Xeon).", "r²SCAN response to a field in VASP, 4 runs (98 to 101 atoms): 467 to 715 s each on 16 vCPUs (AMD EPYC, Intel Xeon).", "r²SCAN+rVV10 force constants in VASP, 4 runs (98 to 101 atoms): 343 to 617 s each on 16 vCPUs (AMD EPYC, Intel Xeon).", "r²SCAN+rVV10 elastic constants in VASP, 6 runs (98 to 101 atoms): 487 to 991 s each on 16 vCPUs (AMD EPYC).", "HSE06 levels in VASP, 4 runs (98 to 101 atoms): 101 to 199 s each on 16 vCPUs (AMD EPYC, Intel Xeon).", "r²SCAN optical spectrum in VASP, 4 runs (98 to 101 atoms): 273 to 651 s each on 16 vCPUs (AMD EPYC, Intel Xeon)."]}